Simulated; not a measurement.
{"formula": "Pb3Bi2Se6", "space_group": "R-3m", "property": "relaxed structure and formation energy", "method": {"name": "r²SCAN+rVV10", "program": "dft", "known_error": "On layered crystals in our tests, it missed measured formation enthalpies by 0.08 eV per atom and volumes by 1.9% on average. Its competing phases and elements may have used any of our builds. Put on one zero, their energies agreed within 0.13 meV per atom in nine of ten, but about one magnetic run in fifty ended in another state."}, "notes": ["A learned potential took the relaxation's first steps, and DFT finished it. No distortion of lower symmetry was looked for, except any that an order of spins or orbitals brings, so the crystal may be unstable against one.", "The values with spin–orbit coupling rest on a further run, with no atom moved. All the others leave it out. In our tests on four compounds of Pb, formation energies lay 0.12 eV per atom below measured enthalpies on average without the coupling, and 0.03 below with it.", "The hull is built from a list of measured and predicted phases of these elements, in the same method. Most of those were relaxed by a learned potential and then loosely by DFT, which in a few left the potential's cell as it was.", "Without spin–orbit coupling, which lowers free atoms of Tl, Pb, Bi and Po, the cohesive energy is too high.", "A label such as Pb1 counts that element's sites, in the structure's order.", "The formation energy is relative to fcc Pb, rhombohedral Bi and trigonal Se.", "Its two gaps alone don't show whether spin–orbit coupling has inverted the bands.", "Without spin–orbit coupling, the gap in r²SCAN+rVV10 of a compound of Pb, Bi or Po can be far wider than the real one, as it is in PbTe and Bi₂Te₃.", "With spin–orbit coupling a gap in r²SCAN+rVV10 is usually too narrow, unless the bands are inverted, so it needn't be nearer the real one than the gap without."], "caution": "Some of these results are doubtful; see the notes after them.", "structure": {"cell": {"a": 4.243, "c": 61.252}, "sites": [["Pb", "3a", 0, 0, 0], ["Pb", "6c", 0, 0, 0.2737], ["Bi", "6c", 0, 0, 0.4535], ["Se", "6c", 0, 0, 0.0891], ["Se", "6c", 0, 0, 0.1889], ["Se", "6c", 0, 0, 0.363]], "relaxed_in": "r²SCAN+rVV10", "before_relaxation": {"source": "a calculated one, made by putting other elements into a structure from the Materials Project or the Crystallography Open Database and relaxing it with the learned potential PET-OMat", "space_group": "R-3m", "cell": {"a": 4.293, "c": 62.904}, "sites": [["Pb", "3a", 0, 0, 0], ["Pb", "6c", 0, 0, 0.2746], ["Bi", "6c", 0, 0, 0.4512], ["Se", "6c", 0, 0, 0.0874], ["Se", "6c", 0, 0, 0.1916], ["Se", "6c", 0, 0, 0.3625]]}}, "values": {"formation_energy_eV_per_atom": -0.56, "energy_above_hull_meV_per_atom": 4, "cohesive_energy_eV_per_atom": 3.34, "band_gap_eV": 0.71, "gap_is_direct": true, "least_direct_gap_eV": 0.71, "density_g_per_cm3": 7.89, "volume_Å3_per_atom": 28.94, "magnetic_order": "none", "formation_energy_with_spin_orbit_eV_per_atom": -0.458, "band_gap_with_spin_orbit_eV": 0.17, "least_direct_gap_with_spin_orbit_eV": 0.17, "dimensions_of_bonding": 2, "is_polar": false, "nearest_neighbours_Å": {"Bi–Se": 2.87, "Pb–Se": 3.04}, "neighbours": {"Pb1": "6 Se at 3.05 Å [PbSe₆ octahedron]", "Pb2": "6 Se (3 at 3.04 and 3 at 3.06 Å) [PbSe₆ octahedron]", "Bi": "6 Se (3 at 2.87 and 3 at 3.10 Å) [BiSe₆ octahedron, angles 86 to 96°]", "Se1": "3 Pb at 3.04 Å and 3 Bi at 3.10 Å", "Se2": "3 Bi at 2.87 Å", "Se3": "6 Pb (3 at 3.05 and 3 at 3.06 Å)"}, "lowest_mixture_of_other_formulas": [{"formula": "PbSe", "space_group": "Fm-3m", "share_of_atoms": 0.545, "formation_energy_eV_per_atom": -0.669, "structure_is_from": "the Materials Project"}, {"formula": "Bi2Se3", "space_group": "R-3m", "share_of_atoms": 0.455, "formation_energy_eV_per_atom": -0.439, "structure_is_from": "the Materials Project"}], "energy_above_that_mixture_meV_per_atom": 4}, "notes_on_the_results": {"notes": ["Through its 6 Se, Pb1 shares edges with 12 Pb, and corners with 6 Pb (Pb–Se–Pb 180°). Through its 6 Se, Pb2 shares edges with 9 Pb and 3 Bi, and corners with 3 Pb (Pb–Se–Pb 180°) and 3 Bi. Through its 6 Se, Bi shares edges with 3 Pb and 6 Bi, and corners with 3 Pb.", "The strongest bonds, judged by their lengths, form layers, and the shortest contact between those is Se–Se at 3.67 Å.", "Another structure of this formula, one built by analogy with a form of Pb₃Bi₂S₆, in space group C2/m, lies 4 meV per atom above the crystal, which counts as a tie, and has nearly the same volume.", "No moments survive from a start with parallel spins.", "The band gap is direct, at the zone-boundary point k = (0, 0, 1.5). Here k is in the reciprocal axes of the conventional cell."]}, "run_times": {"relaxation_and_ground_state": ["r²SCAN+rVV10 single point, 2 runs (11 atoms, 49 k-points): 6 s and 9 s (spin-polarised) on 4 vCPUs.", "r²SCAN+rVV10 relaxation, 2 runs (11 atoms): 23 s (64 k-points, 7 steps) and 27 s (169 k-points, 5 steps) on 4 vCPUs (Intel Xeon 6975P-C).", "r²SCAN+rVV10 single point with band energies, 2 runs (11 atoms, 100 k-points): 22 s (bands at 17 k-points) and 29 s (bands at 55 k-points) on 4 vCPUs (Intel Xeon).", "r²SCAN+rVV10+SOC single point with band energies (11 atoms, 49 k-points, bands at 9 k-points): 55 s on 4 vCPUs (Intel Xeon Platinum 8259CL).", "r²SCAN+rVV10+SOC single point with band energies (11 atoms, 49 k-points, with a search for the band edges over many further k-points): 3 s on one H100 GPU.", "Together these used 11 vCPU-minutes and 3 s of an H100."]}}